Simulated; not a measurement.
{"formula": "CsAg5Te3", "space_group": "P4_2/mnm", "property": "point defect", "of": {"defect": "I on Te's site", "site": ["Te", "4f", 0.3998, 0.3998, 0]}, "method": {"name": "DD-RSH-CAM supercell at one k-point, with the atoms held where r²SCAN+rVV10 left them after a search in PBEsol, and corrected for its size", "program": "VASP 6.6.1, with our DFT code for the band gap and the permittivities, and pydefect 0.10.1 for the correction", "known_error": "Seventeen donors' levels were 0.19 eV from measured ones on average, but the six deeper than 0.1 eV were 0.4 off and the worst 1.7."}, "notes": ["Those differ slightly, which adds to the error of any difference between the runs, and can by itself fail a check.", "Only the nearest neighbours are listed, so longer bonds may be left out.", "A shallow level's depth isn't the hybrid's own, since the model takes its mass and permittivity from the study in r²SCAN.", "The remaining notes are on the crystal's structure and ground state.", "The ground state's band edges weren't searched for again with spin–orbit coupling, so its gap with that may be too wide. The ground state's two gaps alone don't show whether spin–orbit coupling has inverted the bands.", "r²SCAN+rVV10 puts Cu's and Ag's filled d levels too high, so such a compound's gap is typically 0.6 to 1.1 eV too narrow, and can close."], "caution": "Some of these results are doubtful; see the notes after them.", "structure": {"cell": {"a": 14.619, "c": 4.547}, "sites": [["Cs", "4f", 0.1114, 0.1114, 0], ["Ag", "4g", 0.1802, 0.8198, 0], ["Ag", "8i", 0.0143, 0.3977, 0], ["Ag", "8i", 0.211, 0.415, 0], ["Te", "4f", 0.3998, 0.3998, 0], ["Te", "8i", 0.1765, 0.6146, 0]], "relaxed_in": "r²SCAN+rVV10", "starting_structure": "a measured one from the Crystallography Open Database"}, "values": {"host_band_gap_eV": 0.68, "stable_charges": [1, 0], "transition_levels": [{"charges": "+1/0", "above_valence_band_eV": 0.67, "below_conduction_band_eV": 0.01, "kind": "shallow donor"}]}, "ground_state": {"method": "r²SCAN+rVV10", "program": "our DFT code", "energy_above_hull_meV_per_atom": 0, "magnetic_order": "none"}, "notes_on_the_results": {"notes": ["Charges from +1 to −1 were calculated, in a supercell of 108 atoms whose images lie 13.6 Å apart. There, at one mean-value k-point, away from Γ, VASP relaxed nine defect structures with PBEsol, and then, with r²SCAN+rVV10, the best at each charge that the defect held. A relaxation stops, often at its first step in the second functional, once it is predicted to gain under 4 meV more in the first or 8 meV in the second, and that gain is counted. One that runs out of steps may have up to 50 meV left. The size correction (after Kumagai and Oba) uses a static permittivity taken as 15.7 to 19.2 by axis. In our DFT code's perturbation theory with r²SCAN a polar vibration is too near zero in frequency to fix the permittivity, and that vibration is taken as real and very soft. That functional gives this crystal a direct gap of only 0.20 eV, so the permittivity is a rough one, from a coarse k-mesh that avoids the points of high symmetry. Of two sites it is on the one that is lowest at a charge of +1, by 0.32 eV in PBEsol. Its other charges were started only there, and on another site its levels may differ.", "VASP then ran DD-RSH-CAM on two of the defect's structures and on the perfect cell, with the atoms held. Those are the states that were stable in r²SCAN or might become so, and the hybrid hasn't tested any other charge. The valence-band top is the perfect cell's highest level, moved by r²SCAN's step from its k-point to the true top, and the gap of 0.7 eV is DD-RSH-CAM's by our DFT code. These values leave out spin–orbit coupling, which narrows the ground state's gap by 0.09 eV. DD-RSH-CAM's share of exact exchange falls from 100% at short range to 10% at long range, which is the inverse of the crystal's electronic permittivity, and is half way between at 0.4 Å.", "As the Fermi level rises through the gap, the defect's charge goes from +1 to 0. (+1/0) is shallow: no deeper state of its electron was found, and a hydrogen-like model with a calculated band mass of 0.24 free-electron masses binds it by roughly 0.011 eV. No negative state was found to be stable in the gap.", "Counting from the valence-band top, the study from r²SCAN+rVV10's energies, in HSE06's gap of 0.5 eV, has (+1/0) shallow, about 0.011 eV from the conduction-band bottom by a hydrogen-like model.", "At a charge of +1, it has 4 Ag at 2.90 to 3.23 Å and 4 Cs at 3.95 Å, where Te had 4 Ag at 2.77 to 2.81 Å and 4 Cs at 3.84 Å.", "In DD-RSH-CAM some of the charge is in a band at a charge of 0, so that state is left out.", "At a charge of −1 the extra electrons spread widely from each of the search's usual starting structures that settled in PBEsol, whose conduction band lies too low. So three distorted starting structures were relaxed again at a k-point where that band lies 0.33 eV higher. None gave a settled structure with those electrons localised in the gap. A DX centre isn't ruled out.", "These further numbers aren't settled. A state at a charge of 0 isn't counted, since some of the charge is in a band. If it is counted, then by DD-RSH-CAM's own states, at +1 and 0, (+1/0) lies 0.17 eV inside the conduction band. The energy of so spread an electron depends on the cell. At its one k-point, the perfect crystal's lowest empty level lies 0.32 eV above the conduction-band bottom, and the electron gains up to 0.13 eV by exchange with itself."]}, "run_times": {"this_property": ["Our DFT code, r²SCAN DFPT permittivity and Born charges with their ground state (36 atoms, 40 k-points, further k-points of its own for the field's response): 9.1 min on 16 vCPUs (AMD EPYC).", "Our DFT code, RPA@r²SCAN dielectric matrix at one q-point with its ground state (36 atoms, 2 k-points, 4,054 empty bands, 100 eV screening cutoff): 9.6 min on 16 vCPUs (AMD EPYC).", "Our DFT code, DD-RSH-CAM single point, 2 runs (36 atoms, 6 k-points): 3.3 to 4.2 min each on 32 vCPUs (AMD EPYC).", "Our DFT code, DD-RSH-CAM's screened stand-in single point with band energies (36 atoms, 6 k-points, bands at 3 k-points): 5.2 min on 32 vCPUs (AMD EPYC).", "Our DFT code, r²SCAN single point (36 atoms, 12 k-points): 41 s on 4 vCPUs (AMD EPYC).", "Our DFT code, r²SCAN single point (36 atoms, 40 k-points): 25 s on 16 vCPUs (AMD EPYC).", "Our DFT code, r²SCAN single point with band energies, 2 runs (36 atoms, 32 k-points): 27 s (bands at 3 k-points) and 40 s (bands at 33 k-points) on 16 vCPUs.", "Our DFT code, HSE06 single point, 2 runs (36 atoms, 6 k-points): 3.0 to 3.5 min each on 32 vCPUs (Intel Xeon).", "Our DFT code, HSE06 single point with band energies (36 atoms, 6 k-points, bands at 3 k-points): 6.0 min on 32 vCPUs (Intel Xeon).", "Our DFT code, r²SCAN single point with band energies (36 atoms, 20 k-points, bands at 4 k-points): 49 s on 16 vCPUs (Intel Xeon).", "Our DFT code, r²SCAN DFPT permittivity and Born charges with their ground state (36 atoms, 12 k-points): 21 min on 16 vCPUs (AMD EPYC).", "Our DFT code, r²SCAN DFPT Γ-point phonons with their ground state (36 atoms, 12 k-points): 8.6 h on 16 vCPUs (Intel Xeon).", "pydefect, finite-size charge corrections, 9 runs: 2 to 3 s each on 4 vCPUs, summing to 20 s.", "Its runs, timed or not, include those on the perfect crystal, and the semilocal search for the defect's structures."]}}